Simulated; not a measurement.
{"property": "migration barrier, by several methods", "host": "Si3N4", "host_structure": "β-phase", "defect": "interstitial Au", "charge": 1, "unpaired_electrons": 0, "definition": "The highest point of the lowest path that was found on which the guest can travel without end in at least one direction, counted from the defect's lowest form (a form is a relaxed local minimum), at a fixed charge and spin. As for diffusion in equilibrium, the path needn't pass through that form, though a guest that starts there has to get out of it first. The guest may take a host atom's site while that atom stays beside it (within 3.3 Å for the lowest form, unless the path has a lower one, and about 4.3 Å on the way, or 0.3 Å more in the larger cell). It leaves out the energy to form the defect, and any trapping at others. That path is r²SCAN's, for travel along [0 0 1]. A rough first look in r²SCAN tried the charges +3, +1 and −1, and set aside +3, for which it had no lowest form that held its carriers. This one was taken as the lowest of the rest over part of the gap. It needn't be the stable one at a given Fermi level.", "in_every_method": "The structures are r²SCAN's, in fixed supercells on the host's r²SCAN lattice, and the other methods' values are at those. A method shares the doubts of those that it builds on. There is no zero-point, thermal or spin–orbit term, and the two functionals have no added dispersion term. The values are for supercells with no spin polarisation, and a state with opposite moments on two parts of the defect can be lower. A charged cell has a uniform background, and no correction, which would nearly cancel in a barrier.", "check_against_measurements": "Only the two functionals were set against measurements of anything like this defect. The search can miss a lower form or path, which no later method would mend, and a measured barrier can include trapping or be along a harder direction.", "methods": [{"method": "r²SCAN", "program": "dft", "how": "Plane-wave PAW DFT, on the host's r²SCAN lattice, with the supercell fixed and all atoms free. Forms were relaxed from many starts and joined by climbing-image elastic bands, in r²SCAN at 420 eV, in 126 sites with one mean-value k-point. The search then went on from its low forms and hops in 280 sites with the Γ point. In all it took 64 relaxations and 36 bands in r²SCAN. r²SCAN's barrier is from single points on the deciding structures, at 520 eV with one mean-value k-point. Those runs were made earlier, and aren't among the times below.", "known_error": "It missed 10 loosely measured barriers of interstitials, most in nitrides, by 0.43 eV on average (at worst 1.15 too low).", "barrier_eV": 0.21}, {"method": "HSE06", "program": "dft", "how": "r²SCAN's value, plus the change from r²SCAN to HSE06 in self-consistent single points, in 126 sites at 520 eV with one mean-value k-point.", "known_error": "With its own structures it did about as well as r²SCAN on those.", "barrier_eV": 0.22}, {"method": "RPA+ on r²SCAN's orbitals", "program": "dft", "how": "r²SCAN's value, plus the change from r²SCAN to exact exchange with random-phase correlation and a local short-range correction, evaluated once on r²SCAN's orbitals. That is for the whole cell of 126 sites at 500 eV, without the cores' correlation, at the one k-point (½, ½, 0).", "known_error": "It wasn't checked on this sort of defect, and was no nearer than r²SCAN to other guests' measured barriers. Another k-point moved its change by up to 0.24 eV in a test with a small gap, and by 0.03 or less in four others.", "barrier_eV": 0.19, "each_run_with_its_scf": ["27.9 minutes on 32 vCPUs, with 25 GiB", "23.8 minutes on 32 vCPUs, with 25 GiB"]}, {"method": "RPA+ on HSE06's orbitals", "program": "dft", "how": "HSE06's value, plus the change from HSE06 to exact exchange with random-phase correlation and a local short-range correction, evaluated once on HSE06's orbitals. That is for the whole cell of 126 sites at 500 eV, without the cores' correlation, at the one k-point (½, ½, 0).", "known_error": "It wasn't checked on this sort of defect, and was no nearer than r²SCAN to other guests' measured barriers. Other k-points moved its change by up to 0.05 eV in five hops in Si and Ge.", "barrier_eV": 0.2, "each_run_with_its_scf": ["30.3 minutes on 32 vCPUs, with 32 GiB", "28.2 minutes on 32 vCPUs, with 32 GiB"]}, {"method": "CCSD(T) embedded in RPA+", "program": "dft", "how": "The value in RPA+ on HSE06's orbitals, plus the change when coupled cluster with singles, doubles and perturbative triples replaces it for 90 electrons on and around 1 Au, 9 N and 6 Si, in the same cell and at the same k-point. It keeps about 8 to 11 virtual natural orbitals for each occupied one, with an MP2 correction for more. The rest of the crystal stays in RPA+.", "known_error": "It wasn't checked on this sort of defect, and was no nearer than r²SCAN to other guests' measured barriers. A larger region or more virtual orbitals moved it by up to 0.03 eV in five simple closed-shell hops.", "barrier_eV": 0.23, "each_run_with_its_scf_and_rpa": ["144.4 minutes on 60 vCPUs, with 63 GiB", "112.5 minutes on 60 vCPUs, with 64 GiB"]}], "warnings_in_those_runs": {"correlation_precision": "With these settings, the correlated method runs partly below double precision."}, "structures": {"about": "r²SCAN's places in the smaller cell, in Å, of the atoms near the change, at the minimum and then at the saddle, where like atoms are paired by nearness. The saddle needn't lie beside the minimum, so the arrows needn't show a single hop, and an atom's periodic image may be nearer to the guest than the place that is shown. A star marks CCSD(T)'s region.", "unit_cell_ang": [[7.605, 0.0, 0.0], [-3.803, 6.587, 0.0], [0.0, 0.0, 2.906]], "supercell_ang": [[0.0, 0.0, 8.717], [0.0, 13.173, 0.0], [-11.408, -6.587, 0.0]], "atoms": ["Au* 0.00 0.00 0.00 → 0.00 0.00 0.72", "N* -1.35 -1.95 -0.01 → -1.38 -2.00 -0.01", "N* -1.01 2.15 -0.01 → -1.04 2.20 -0.01", "N* 2.37 -0.19 -0.01 → 2.43 -0.19 -0.01", "N* 1.05 -2.22 1.45 → 1.04 -2.20 1.44", "N* 1.40 2.02 1.45 → 1.38 2.00 1.44", "N* -2.44 0.20 1.45 → -2.42 0.20 1.44", "Si* 0.25 -2.73 -0.01 → 0.23 -2.73 -0.02", "Si* -2.49 1.16 -0.01 → -2.47 1.17 -0.02", "Si* 2.25 1.58 -0.01 → 2.25 1.56 -0.02", "Si* -0.21 2.70 1.47 → -0.22 2.73 1.46", "Si* -2.23 -1.53 1.47 → -2.25 -1.56 1.46", "Si* 2.44 -1.17 1.47 → 2.48 -1.17 1.46", "N* -2.44 0.20 -1.47 → -2.40 0.20 -1.46", "N* 1.40 2.01 -1.47 → 1.38 1.98 -1.46", "N* 1.05 -2.22 -1.47 → 1.03 -2.18 -1.46", "Si -2.23 -1.53 -1.48 → -2.22 -1.53 -1.47", "Si 2.44 -1.17 -1.48 → 2.44 -1.16 -1.47", "Si -0.21 2.70 -1.48 → -0.21 2.69 -1.47", "N -1.01 2.16 2.90 → -1.02 2.18 2.90", "N -1.36 -1.96 2.90 → -1.37 -1.98 2.90", "N 2.38 -0.20 2.89 → 2.40 -0.20 2.90"]}, "run_times": ["r²SCAN single point, in the DFT code, 2 runs (127 atoms): 10 s each on 16 vCPUs (AMD EPYC).", "HSE06 single point, in the DFT code, 2 runs (127 atoms): 49 to 50 s each on 16 vCPUs (AMD EPYC).", "RPA+ single point on r²SCAN's orbitals, in the DFT code, 2 runs (127 atoms): 1,428 to 1,673 s each on 32 vCPUs (AMD EPYC).", "RPA+ single point on HSE06's orbitals, in the DFT code, 2 runs (127 atoms): 1,694 to 1,820 s each on 32 vCPUs (AMD EPYC).", "CCSD(T) within RPA+ single point on HSE06's orbitals, in the DFT code, 2 runs (127 atoms): 6,752 to 8,669 s each on 60 vCPUs (Intel Xeon)."]}